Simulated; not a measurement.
{"formula": "La2PdSi2", "space_group": "C2/m", "property": "orbital make-up of the electronic states", "method": {"name": "r²SCAN, with Löwdin's projections of the states", "program": "our DFT code", "known_error": "In our tests on 61 crystals, our DFT code and VASP agreed within 0.05 eV on a centre and 1 point on a share nine times in ten, but another choice of orbitals often changes a share by 10 to 60% of itself, and typically moves a centre by 0.1 eV, or by 0.3 for an early metal's d and 0.7 for a metal's p."}, "notes": ["Our DFT code projects the states on free atoms' orbitals, made orthogonal by Löwdin's method, and our own script averages over energy, so counts and shares are approximate.", "A shell's centre is the mean energy of the middle 80% of its filled states, over all its element's atoms, and its marks are the means around their 10% and 90% points. Its count includes its share of the bonds, so a formally empty shell has one too.", "Energies are from the Fermi level, and states are counted down to −12 eV, or −17 for La 5d and Si 3p. A shell may have gaps between its marks, so its centre is a mean and needn't be a level. Weight in a distant band can pull a mark far out, and the centre too.", "Densities of states are of both spins, and are converged to about 5%, except beside narrow peaks and in dips. Those at the Fermi level are averaged over about 0.1 eV, so beside a steep edge they take in its tail.", "The rest of the states lies in shells that aren't named, such as most elements' outer s, or in no orbital, as between the atoms. Most metals' empty p shells aren't projected on, so their neighbours' counts and shares take in part of that weight.", "The d shell of La is wide enough to take in part of the neighbours' states, so its weight in the filled states and at the Fermi level can be too high.", "The f shell of La is empty in the free atom, so its count is mixed in from other states, and its weight in the filled states and at the Fermi level depends much on the projection."], "values": {"filled_shells": {"La 5d": {"electrons_per_atom": 2.1, "centre_eV": -2.31, "lower_mark_eV": -6.6, "upper_mark_eV": -0.4}, "La 4f": {"electrons_per_atom": 0.2, "centre_eV": -1.74, "lower_mark_eV": -4.7, "upper_mark_eV": -0.3}, "Pd 4d": {"electrons_per_atom": 9.2, "centre_eV": -3.58, "lower_mark_eV": -4.5, "upper_mark_eV": -2.2}, "Si 3p": {"electrons_per_atom": 2.9, "centre_eV": -2.4, "lower_mark_eV": -5.1, "upper_mark_eV": -0.6}}, "states_at_the_fermi_level_per_eV_per_atom": 0.43, "mean_states_per_eV_per_atom_in_ranges_from_the_fermi_level": {"−1.5 to 0 eV": 0.59, "−0.3 to 0 eV": 0.41, "0 to 0.3 eV": 0.7, "0 to 1.5 eV": 0.61}, "shares_at_the_fermi_level_percent": {"La 5d": 61, "Si 3p": 18, "Pd 4d": 7, "La 4f": 5, "the rest": 9}, "states_at_the_fermi_level_per_eV_per_atom_of_its_element": {"La 5d": 0.65, "La 4f": 0.052, "Pd 4d": 0.14, "Si 3p": 0.19}}, "structure": {"cell": {"a": 11.094, "b": 4.367, "c": 11.123, "beta": 117.57}, "sites": [["La", "4i", 0.1028, 0, 0.3987], ["La", "4i", 0.2902, 0, 0.8556], ["Pd", "4i", 0.4426, 0, 0.1875], ["Si", "4i", 0.0359, 0, 0.9143], ["Si", "4i", 0.3945, 0, 0.3917]], "relaxed_in": "r²SCAN", "starting_structure": "a calculated one from the Alexandria database"}, "ground_state": {"method": "r²SCAN", "program": "our DFT code", "energy_above_hull_meV_per_atom": 8, "magnetic_order": "none"}, "notes_on_the_results": {"notes": ["Within 1.5 eV of the Fermi level the density of states, per eV and atom and averaged over about 0.1 eV, is highest (0.88) at the lower end of that range. Within 1.5 eV of the Fermi level it is lowest (0.37) at +1.20 eV."]}, "run_times": {"this_property": ["Our DFT code, r²SCAN single point with density of states (10 atoms, 9×9×9 k-mesh, 17×17×17 k-mesh for the density of states): 2.0 min on 16 vCPUs (AMD EPYC)."]}}